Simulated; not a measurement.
{"molecule": "PdH(acac)", "what": "How (acetylacetonato)hydridopalladium ionises, takes up an electron and breaks into ions, in the gas", "formula": "C5H8O2Pd", "ligands": {"acac": "acetylacetonato"}, "about": "Each species is calculated as one molecule in vacuum, in its lowest form found. Molecules are chosen to fill series, and some have never been made.", "series": ["The ions of MH(acac), in the gas", "The ions of Pd(acac)X, in the gas", "The ions of PdHX, in the gas", "The ions of PdH₂₋ₙ(acac)ₙ, in the gas", "Ions by the loss of H from MH(acac), in the gas", "Ions by the loss of X from Pd(acac)X, in the gas", "Ions by the loss of H from PdHX, in the gas", "Ions by the loss of acac from MH(acac), in the gas", "Ions by the loss of acac from Pd(acac)X, in the gas", "Ions by the loss of X from PdHX, in the gas"], "method": {"program": "PySCF 2.15.1, with density fitting. Our own code converges most of its orbitals, by direct minimisation, moves the atoms, and does some of its sums in a faster order.", "structures": "Relaxed in ωB97X-D3(BJ) and def2-TZVP (def2-SVP on C and H past 12 atoms), with core potentials beyond Kr, and with diffuse s and p functions for an anion. Differences of its forces gave the harmonic vibrations. Hirshfeld's charges and spins rest on spherical, spin-restricted Hartree–Fock atoms in their ground configurations, with fractional fillings.", "search": "A neutral's shapes, conformers and spins were searched with the learned potential OrbMol-v2, and then with DFT. Each ion was relaxed in its likely spins, first in def2-SVP, from the neutral's structure, from forms that the potential proposed and, with up to 8 atoms, from stretched and bent ones. It's the lowest form that any start reached, even if its bonds changed. Other isomers weren't searched for, and may lie lower.", "energies": "Differences of single points on those structures, with all electrons and scalar relativity (X2C), in x2c-TZVPPall with diffuse s, p and d functions (on H, x2c-TZVPall with a diffuse s). Each electronic state is the lowest found in ωB97X-D3(BJ), and the other methods start from it. Open shells are unrestricted, and so is a singlet where that was found to lower it. The main method is ωB97M-V, whose VV10 term is added after convergence, and B2GP-PLYP is a double hybrid. Each species has the spin that is lowest in ωB97M-V, unless all three other functionals put another lower. PBE0, and r²SCAN more so, tend to spread a hole or an extra electron too widely, which makes such ions too stable. An anion counts only if it holds its electron, in ωB97M-V and at its own structure, since the energy of one that doesn't depends on the basis.", "shared_terms": "Every method's value includes the same spin–orbit shift, from two-component X2C with Boettger's screening, in a split-valence basis, with 30% exact and 70% non-collinear Slater exchange, whose spin part is scaled where a transition metal's spin would otherwise change. In tests that scaling itself lowered a state by up to 0.14 eV (2% of an ionisation energy), and which states had it isn't recorded. The shift can also miss much of a degenerate level's lowering, which matters most in small radicals of heavy metals. Adiabatic values and thresholds are for 0 K, with the same unscaled zero-point energies. Vertical ones have none. An affinity is positive where the anion lies below the neutral.", "neutrals_whose_search_was_refined_in_PBE0-D3(BJ)_in_dft": ["PdH(acac)", "Pd(acac)", "acac"]}, "checks_against_measurements": ["On 24 measured vertical ionisation energies of transition metals' compounds (d⁰ and d¹⁰ halides and oxides, metallocenes and two carbonyls), ωB97M-V is off by a mean of 0.22 eV (2.3%), which passes the limit of 5% that was set beforehand, as do its trends. It had no case like this one, so this counts as unchecked.", "On 23 measured adiabatic ionisation energies of transition metals' compounds (small oxides, carbonyls, Cp compounds and three monofluorides), ωB97M-V is off by a mean of 0.22 eV (2.9%), which passes the limit of 5% that was set beforehand, as do its trends. It had no case like this one, so this counts as unchecked.", "On 36 measured adiabatic electron affinities of transition metals' compounds (mostly oxides and carbonyls, with only two halides), ωB97M-V is off by a mean of 0.20 eV (9.8%), which passes the limit of 12% that was set beforehand, as do its trends. It had no case like this one, so this counts as unchecked.", "On 14 measured vertical detachment energies (two thirds of them of metal halides' closed-shell anions), ωB97M-V is off by a mean of 0.13 eV (2.7%), but that is too few to judge. It gave no value for 1 more. Its mean signed error is -2.0%, and its largest is 0.22 eV. Its differences between related molecules are 17% off, and 5 of the 5 that are clearly not zero have the right sign. The other methods' mean errors are PBE0-D3(BJ) 11.1% on 14, r²SCAN-D4 15.0% on 14, B2GP-PLYP-D3(BJ) 5.4% on 14, CCSD(T) 1.2% on 14.", "On 16 measured thresholds of dissociative ionisation (of halomethanes, three hydrides and three carbonyls), ωB97M-V is off by a mean of 0.25 eV (2.1%), which passes the limit of 3% that was set beforehand, as do its trends. It had no case like this one, so this counts as unchecked.", "Vertical affinities and the other thresholds have no check of their own."], "check_of_the_search": "120 of these molecules, of up to 25 atoms, were drawn at random and calculated again from other starts, with twice the search. Of 63 main-group ones, 59 kept their ionisation energies and adiabatic affinity within 0.05 eV (about 0.5% of an ionisation energy), and in 1 a value changed by over 0.2 eV or only one search found the ion. Of 57 with a transition metal, 54 kept their ionisation energies and adiabatic affinity within 0.05 eV (about 0.5% of an ionisation energy), and in none a value changed by over 0.2 eV or only one search found the ion.", "check_in_a_second_code": "Psi4 1.11 repeated ωB97M-V's single points for 56 small molecules drawn at random, from its own first guess and with no search for the electronic state. Of 99 adiabatic ionisation energies and affinities, 88 agree within 0.02 eV (about 0.2% of an ionisation energy, or 1% of an affinity), and 9 differ by over 0.1 eV. In 8 of those Psi4's total energies are the higher, as they would be if it stopped in a higher state. The median difference is 0.3 meV. ", "ionisation": {"vertical_ionisation_energy": {"eV": {"ωB97M-V": 8.46, "PBE0-D3(BJ)": 8.39, "r²SCAN-D4": 8.28, "B2GP-PLYP-D3(BJ)": 8.57}, "agreement": "They agree on its sign, and span 0.29 eV (3% of ωB97M-V's).", "of_which_eV": {"spin–orbit": 0.0}}, "adiabatic_ionisation_energy": {"the_ion_is": "rearranged", "eV": {"ωB97M-V": 6.46, "PBE0-D3(BJ)": 6.6, "r²SCAN-D4": 7.01, "B2GP-PLYP-D3(BJ)": 6.66}, "agreement": "They agree on its sign, and span 0.55 eV (9% of ωB97M-V's).", "of_which_eV": {"zero-point": 0.09, "spin–orbit": -0.01}}, "the_ion's_relaxation_from_the_neutral's_structure_in_ωB97M-V_eV": -2.08, "the_orbital_that_is_emptied_in_ωB97M-V": {"percent_on": {"C 2p": 55, "O 2p": 36, "Pd 4d": 5}, "rms_radius_Å": 1.8, "without_that_electron_it_is_a": "doublet"}, "notes": ["PdH(acac)⁺ has 1 stretched or broken Pd–H bond (2.93 Å) and 1 new O–H contact at a bonding distance (0.97 Å).", "A spectrum is unlikely to show the adiabatic value, since that form is so unlike the neutral, and a barrier may lie between them.", "In the search's def2-SVP, the lowest form with the neutral's bonds is a doublet 1.8 eV higher, which may not be a minimum."]}, "attachment": {"vertical_electron_affinity": {"eV": {"ωB97M-V": 1.12, "PBE0-D3(BJ)": 1.19, "r²SCAN-D4": 1.28, "B2GP-PLYP-D3(BJ)": 1.23}, "agreement": "They agree on its sign, and span 0.16 eV (14% of ωB97M-V's).", "of_which_eV": {"spin–orbit": 0.0}}, "adiabatic_electron_affinity": {"eV": {"ωB97M-V": 1.71, "PBE0-D3(BJ)": 1.63, "r²SCAN-D4": 1.6, "B2GP-PLYP-D3(BJ)": 1.62}, "agreement": "They agree on its sign, and span 0.11 eV (6% of ωB97M-V's).", "of_which_eV": {"zero-point": 0.11, "spin–orbit": 0.0}}, "anion's_vertical_detachment_energy": {"eV": {"ωB97M-V": 2.25, "PBE0-D3(BJ)": 2.23, "r²SCAN-D4": 2.19, "B2GP-PLYP-D3(BJ)": 2.3}, "agreement": "They agree on its sign, and span 0.11 eV (5% of ωB97M-V's).", "of_which_eV": {"spin–orbit": -0.01}}, "the_ion's_relaxation_from_the_neutral's_structure_in_ωB97M-V_eV": -0.47, "the_extra_electron's_orbital_in_the_relaxed_anion_in_ωB97M-V": {"percent_on": {"Pd 4d": 43, "H 1s": 21, "Pd 5s": 16, "O 2p": 8, "beyond the free atoms' filled and partly filled shells": 9}, "rms_radius_Å": 1.8, "without_that_electron_it_is_a": "singlet"}}, "breaking": {"a_threshold_is": "The least energy that an electron has to bring, for two parts at rest in their lowest forms. An ion can appear later than that, since no barrier or rate of breaking is calculated, and attachment happens only at the molecule's resonances, which aren't calculated either. A negative threshold means that the step gives out energy. To break a bond into neutrals or an ion pair, an electron usually has to excite the molecule first, which can take several eV more than the energy given. Only the breaks that are listed were calculated, and another, such as one within a ligand or the loss of H2 or HX, may need less.", "breaks": [{"parts": [{"species": "Pd(acac)", "name": "(acetylacetonato)palladium", "spins": {"Pd(acac)": "doublet", "Pd(acac)⁺": "singlet", "Pd(acac)⁻": "singlet"}, "in_ωB97M-V_eV": {"adiabatic ionisation energy": 7.66, "adiabatic electron affinity": 0.83}}, {"species": "H", "name": "hydrogen atom", "spins": {"H": "doublet", "H⁺": "singlet", "H⁻": "singlet"}, "in_ωB97M-V_eV": {"adiabatic ionisation energy": 13.45, "adiabatic electron affinity": 0.76}}], "thresholds": [{"bond dissociation energy at 0 K": "PdH(acac) → Pd(acac) + H", "eV": {"ωB97M-V": 2.17, "PBE0-D3(BJ)": 2.15, "r²SCAN-D4": 2.39, "B2GP-PLYP-D3(BJ)": 2.22}, "agreement": "They agree on its sign, and span 0.24 eV (11% of ωB97M-V's).", "of_which_eV": {"zero-point": -0.24, "spin–orbit": 0.0}}, {"dissociative ionisation": "e⁻ + PdH(acac) → Pd(acac)⁺ + H + 2 e⁻", "eV": {"ωB97M-V": 9.82, "PBE0-D3(BJ)": 9.62, "r²SCAN-D4": 9.62, "B2GP-PLYP-D3(BJ)": 9.74}, "agreement": "They agree on its sign, and span 0.20 eV (2% of ωB97M-V's).", "of_which_eV": {"zero-point": -0.22, "spin–orbit": -0.01}, "dissociation_energy_of_PdH(acac)⁺_into_these_in_ωB97M-V_eV": 3.36}, {"dissociative ionisation": "e⁻ + PdH(acac) → Pd(acac) + H⁺ + 2 e⁻", "eV": {"ωB97M-V": 15.62, "PBE0-D3(BJ)": 15.79, "r²SCAN-D4": 16.0, "B2GP-PLYP-D3(BJ)": 15.8}, "agreement": "They agree on its sign, and span 0.38 eV (2% of ωB97M-V's).", "of_which_eV": {"zero-point": -0.24, "spin–orbit": 0.0}, "dissociation_energy_of_PdH(acac)⁺_into_these_in_ωB97M-V_eV": 9.16}, {"dissociative attachment": "e⁻ + PdH(acac) → Pd(acac)⁻ + H", "eV": {"ωB97M-V": 1.34, "PBE0-D3(BJ)": 1.46, "r²SCAN-D4": 1.78, "B2GP-PLYP-D3(BJ)": 1.29}, "agreement": "They agree on its sign, and span 0.49 eV (37% of ωB97M-V's).", "of_which_eV": {"zero-point": -0.3, "spin–orbit": 0.02}, "dissociation_energy_of_PdH(acac)⁻_into_these_in_ωB97M-V_eV": 3.04}, {"dissociative attachment": "e⁻ + PdH(acac) → Pd(acac) + H⁻", "eV": {"ωB97M-V": 1.4, "PBE0-D3(BJ)": 1.57, "r²SCAN-D4": 1.71, "B2GP-PLYP-D3(BJ)": 1.71}, "agreement": "They agree on its sign, and span 0.31 eV (22% of ωB97M-V's).", "of_which_eV": {"zero-point": -0.24, "spin–orbit": 0.0}, "dissociation_energy_of_PdH(acac)⁻_into_these_in_ωB97M-V_eV": 3.11}, {"ion pair": "e⁻ + PdH(acac) → Pd(acac)⁺ + H⁻ + e⁻", "eV": {"ωB97M-V": 9.06, "PBE0-D3(BJ)": 9.03, "r²SCAN-D4": 8.94, "B2GP-PLYP-D3(BJ)": 9.23}, "agreement": "They agree on its sign, and span 0.29 eV (3% of ωB97M-V's).", "of_which_eV": {"zero-point": -0.22, "spin–orbit": -0.01}}]}, {"parts": [{"species": "PdH", "name": "palladium monohydride", "spins": {"PdH": "doublet", "PdH⁺": "singlet", "PdH⁻": "singlet"}, "in_ωB97M-V_eV": {"adiabatic ionisation energy": 8.54, "adiabatic electron affinity": 1.01}}, {"species": "acac", "name": "the neutral radical of the acetylacetonato ligand", "spins": {"acac": "doublet", "acac⁺": "singlet", "acac⁻": "singlet"}, "in_ωB97M-V_eV": {"adiabatic ionisation energy, to acac⁺ (rearranged)": 8.28, "adiabatic electron affinity": 2.71}, "notes": ["acac⁺ has 1 new O–C contact at a bonding distance (1.54 Å).", "In the search's def2-SVP, the lowest form with the neutral's bonds is a triplet 1.3 eV higher, which may not be a minimum."]}], "thresholds": [{"bond dissociation energy at 0 K": "PdH(acac) → PdH + acac", "eV": {"ωB97M-V": 2.41, "PBE0-D3(BJ)": 2.47, "r²SCAN-D4": 2.78, "B2GP-PLYP-D3(BJ)": 2.71}, "agreement": "They agree on its sign, and span 0.37 eV (15% of ωB97M-V's).", "of_which_eV": {"zero-point": -0.21, "spin–orbit": 0.01}}, {"dissociative ionisation": "e⁻ + PdH(acac) → PdH⁺ + acac + 2 e⁻", "eV": {"ωB97M-V": 10.95, "PBE0-D3(BJ)": 11.21, "r²SCAN-D4": 11.63, "B2GP-PLYP-D3(BJ)": 11.32}, "agreement": "They agree on its sign, and span 0.68 eV (6% of ωB97M-V's).", "of_which_eV": {"zero-point": -0.18, "spin–orbit": 0.01}, "dissociation_energy_of_PdH(acac)⁺_into_these_in_ωB97M-V_eV": 4.49}, {"dissociative ionisation": "e⁻ + PdH(acac) → PdH + acac⁺ (rearranged) + 2 e⁻", "eV": {"ωB97M-V": 10.69, "PBE0-D3(BJ)": 10.84, "r²SCAN-D4": 11.2, "B2GP-PLYP-D3(BJ)": 11.02}, "agreement": "They agree on its sign, and span 0.51 eV (5% of ωB97M-V's).", "of_which_eV": {"zero-point": -0.19, "spin–orbit": 0.01}, "dissociation_energy_of_PdH(acac)⁺_into_these_in_ωB97M-V_eV": 4.23}, {"dissociative attachment": "e⁻ + PdH(acac) → PdH⁻ + acac", "eV": {"ωB97M-V": 1.4, "PBE0-D3(BJ)": 1.34, "r²SCAN-D4": 1.49, "B2GP-PLYP-D3(BJ)": 1.39}, "agreement": "They agree on its sign, and span 0.15 eV (11% of ωB97M-V's).", "of_which_eV": {"zero-point": -0.22, "spin–orbit": 0.02}, "dissociation_energy_of_PdH(acac)⁻_into_these_in_ωB97M-V_eV": 3.11}, {"dissociative attachment": "e⁻ + PdH(acac) → PdH + acac⁻", "eV": {"ωB97M-V": -0.3, "PBE0-D3(BJ)": -0.22, "r²SCAN-D4": 0.07, "B2GP-PLYP-D3(BJ)": -0.1}, "agreement": "They disagree on its sign, and span 0.37 eV (123% of ωB97M-V's).", "of_which_eV": {"zero-point": -0.2, "spin–orbit": 0.01}, "dissociation_energy_of_PdH(acac)⁻_into_these_in_ωB97M-V_eV": 1.4}, {"ion pair": "e⁻ + PdH(acac) → PdH⁺ + acac⁻ + e⁻", "eV": {"ωB97M-V": 8.24, "PBE0-D3(BJ)": 8.52, "r²SCAN-D4": 8.92, "B2GP-PLYP-D3(BJ)": 8.51}, "agreement": "They agree on its sign, and span 0.68 eV (8% of ωB97M-V's).", "of_which_eV": {"zero-point": -0.17, "spin–orbit": 0.01}}]}], "notes": ["In ωB97M-V the lowest dissociative ionisation here is e⁻ + PdH(acac) → Pd(acac)⁺ + H + 2 e⁻, at 9.82 eV. It's the lowest in the other methods too.", "In ωB97M-V the lowest dissociative attachment here is e⁻ + PdH(acac) → PdH + acac⁻, at -0.30 eV. It's the lowest in the other methods too."]}, "structures": [{"species": "PdH(acac)", "spin": "singlet", "in_ωB97X-D3(BJ)": {"parts": [{"part": "Pd", "count": 1, "Hirshfeld_charge_e": 0.53}, {"part": "H", "count": 1, "distances_Å": {"Pd–H": 1.518}, "Hirshfeld_charge_e": -0.14}, {"part": "acac", "count": 1, "distances_Å": {"Pd–O": [1.988, 2.08]}, "Hirshfeld_charge_e": -0.39}], "angles_degrees": {"H–Pd–O": [86, 178], "O–Pd–O": [95]}, "zero_point_energy_eV": 3.315, "atoms_Å": "Pd 0.000 0.000 0.000; H 1.383 -0.229 -0.583; C -0.022 -3.229 2.743; C -0.499 -2.012 1.983; O 0.365 -1.587 1.140; C -1.773 -1.497 2.260; C -2.401 -0.377 1.664; C -3.791 0.007 2.119; O -1.901 0.357 0.765; H 0.912 -2.979 3.269; H -0.764 -3.590 3.467; H 0.211 -4.031 2.026; H -2.346 -2.023 3.025; H -4.182 -0.659 2.900; H -3.769 1.041 2.497; H -4.467 -0.009 1.251"}}, {"species": "PdH(acac)⁺", "spin": "doublet", "⟨S²⟩_in_ωB97M-V": 0.75, "spins_relaxed": ["doublet", "quartet"], "starts_relaxed": {"by the learned potential": 40, "by DFT": 5}, "in_ωB97X-D3(BJ)": {"parts": [{"part": "Pd", "count": 1, "Hirshfeld_charge_e": 0.62, "Hirshfeld_spin": 0.88}, {"part": "H", "count": 1, "distances_Å": {"Pd–H": 2.932}, "Hirshfeld_charge_e": 0.22, "Hirshfeld_spin": 0.0}, {"part": "acac", "count": 1, "distances_Å": {"Pd–O": [2.061, 2.266]}, "Hirshfeld_charge_e": 0.16, "Hirshfeld_spin": 0.12}], "angles_degrees": {"H–Pd–O": [16, 103], "O–Pd–O": [87]}, "zero_point_energy_eV": 3.402, "atoms_Å": "Pd 0.000 0.000 0.000; H 2.073 -2.013 0.495; C 1.810 -3.563 2.260; C 0.832 -2.490 1.900; O 1.215 -1.721 0.835; C -0.333 -2.284 2.557; C -1.388 -1.295 2.343; C -2.559 -1.357 3.277; O -1.394 -0.419 1.459; H 2.784 -3.117 2.522; H 1.457 -4.151 3.116; H 1.957 -4.245 1.405; H -0.516 -2.969 3.386; H -3.034 -2.348 3.208; H -2.209 -1.236 4.315; H -3.287 -0.574 3.033"}}, {"species": "PdH(acac)⁻", "spin": "doublet", "⟨S²⟩_in_ωB97M-V": 0.75, "spins_relaxed": ["doublet", "quartet"], "starts_relaxed": {"by the learned potential": 24, "by DFT": 3}, "in_ωB97X-D3(BJ)": {"parts": [{"part": "Pd", "count": 1, "Hirshfeld_charge_e": 0.16, "Hirshfeld_spin": 0.84}, {"part": "H", "count": 1, "distances_Å": {"Pd–H": 1.607}, "Hirshfeld_charge_e": -0.36, "Hirshfeld_spin": 0.08}, {"part": "acac", "count": 1, "distances_Å": {"Pd–O": [2.191, 2.322]}, "Hirshfeld_charge_e": -0.8, "Hirshfeld_spin": 0.08}], "angles_degrees": {"H–Pd–O": [103, 173], "O–Pd–O": [84]}, "zero_point_energy_eV": 3.206, "atoms_Å": "Pd 0.000 0.000 0.000; H 1.384 0.047 -0.816; C -0.176 -3.474 3.030; C -0.582 -2.240 2.219; O 0.268 -1.831 1.403; C -1.873 -1.695 2.480; C -2.456 -0.567 1.859; C -3.862 -0.169 2.306; O -1.958 0.166 0.968; H 0.749 -3.246 3.583; H -0.951 -3.803 3.739; H 0.052 -4.296 2.333; H -2.474 -2.200 3.239; H -4.270 -0.828 3.088; H -3.837 0.867 2.681; H -4.532 -0.185 1.431"}}], "run_times": ["ωB97X-D3(BJ) relaxations of a neutral species, with its vibrations, and its single points in four functionals and with spin–orbit coupling, and its ions at that structure, its Hartree–Fock orbitals and its dipole in small fields, in PySCF, 3 runs (14 to 16 atoms): 653 to 1,768 s each on 8 vCPUs (AMD EPYC, Intel Xeon).", "search over the ions' shapes, conformers and spins, with the learned potential OrbMol-v2, 3 runs (14 to 16 atoms): 64 to 151 s each on 4 vCPUs (AMD EPYC).", "ωB97X-D3(BJ) relaxations of a cation, with its vibrations, and its single points in four functionals and with spin–orbit coupling, in PySCF, 3 runs (14 to 16 atoms): 431 to 1,126 s each on 8 vCPUs (AMD EPYC).", "ωB97X-D3(BJ) relaxations of an anion, with its vibrations, and its single points in four functionals and with spin–orbit coupling, in PySCF, 3 runs (14 to 16 atoms): 517 to 1,384 s each on 8 vCPUs (Intel Xeon).", "ωB97X-D3(BJ) relaxations of a neutral species, with its vibrations, and its single points in four functionals and with spin–orbit coupling, and its ions at that structure, its Hartree–Fock orbitals and its dipole in small fields, in PySCF, 2 runs (1 to 2 atoms): 6 to 64 s each on 4 vCPUs (AMD EPYC).", "ωB97X-D3(BJ) relaxations of a cation, with its vibrations, and its single points in four functionals and with spin–orbit coupling, in PySCF, 2 runs (1 to 2 atoms): 4 to 53 s each on 4 vCPUs (AMD EPYC).", "ωB97X-D3(BJ) relaxations of an anion, with its vibrations, and its single points in four functionals and with spin–orbit coupling, in PySCF, 2 runs (1 to 2 atoms): 4 to 66 s each on 4 vCPUs (AMD EPYC).", "search over shapes, conformers and spins, with the learned potential OrbMol-v2 (2 atoms): 9 s on 4 vCPUs (AMD EPYC)."]}